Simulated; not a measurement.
{"formula": "K3Cu3Th2S7", "space_group": "Cmcm", "property": "relaxed structure and ground state", "method": {"name": "AM05", "program": "VASP 6.6.1", "in_general": "The crystal is relaxed with density functional theory in VASP, a plane-wave PAW code, using AM05, a GGA functional, with spin. DFT starts from a learned potential's guess (PET-MAD or PET-OMat) where that lies near the starting structure, and from the starting structure too where the guess goes far. A few collinear magnetic orders are tried wherever a moment survives, and the relaxation keeps the starting symmetry unless such an order lowers it. All this is at 0 K, for perfectly ordered crystals, without zero-point energy, spin–orbit coupling, a Hubbard U or long-range dispersion forces. VASP gives the energies, forces and stresses, and our own optimiser moves the atoms and the cell, with the stress corrected for the finite cutoff.", "caveats": ["Its structure was published in Pbcn, which lies within 0.1 Å of Cmcm, the group used here."]}, "notes": ["Thorium has no stable isotope, so this crystal is radioactive."], "structure": {"cell": {"a": 4.018, "b": 14.305, "c": 24.388}, "sites": [["K", "4c", 0, 0.0691, 0.25], ["K", "8f", 0, 0.4516, 0.5632], ["Cu", "4c", 0, 0.3391, 0.25], ["Cu", "8f", 0, 0.2635, 0.0375], ["Th", "8f", 0, 0.1901, 0.6416], ["S", "4c", 0, 0.7496, 0.25], ["S", "8f", 0, 0.1442, 0.5312], ["S", "8f", 0, 0.1839, 0.12], ["S", "8f", 0, 0.4327, 0.1731]], "relaxed_in": "AM05", "starting_structure": "a calculated one from the Materials Project", "before_relaxation": {"space_group": "Cmcm", "cell": {"a": 4.068, "b": 14.262, "c": 24.76}, "sites": [["K", "4c", 0, 0.0692, 0.25], ["K", "8f", 0, 0.4539, 0.5622], ["Cu", "4c", 0, 0.3406, 0.25], ["Cu", "8f", 0, 0.2633, 0.0376], ["Th", "8f", 0, 0.1908, 0.6419], ["S", "4c", 0, 0.7488, 0.25], ["S", "8f", 0, 0.1426, 0.5326], ["S", "8f", 0, 0.1825, 0.12], ["S", "8f", 0, 0.4334, 0.1726]]}}, "values": {"volume_Å3_per_atom": 23.36, "density_g_per_cm3": 4.72, "band_gap_eV": 1.34, "least_direct_gap_eV": 1.34, "magnetic_order": "none"}, "measured": ["Measured at an unlisted temperature, in space group Pbcn: a = 4.051 Å, b = 14.023 Å and c = 24.633 Å (Selby et al., Inorganic Chemistry, 2005; COD 4309517). The relaxed volume is 0.2% larger. The relaxed crystal is more symmetric than the measured one: its cell's shape differs by strains of up to 1.9%, and its atoms are displaced by up to 0.09 Å. The measured crystal has twice as many atoms in its primitive cell."], "notes_on_the_results": {"notes": ["Relaxed K₃Cu₃Th₂S₇: space group Cmcm, 30 atoms in the primitive cell, 23.36 Å³ per atom, 4.72 g/cm³", "Neighbours: K1 has 8 S (2 at 3.27, 4 at 3.37 and 2 at 3.57 Å). K2 has 7 S at 3.12 to 3.50 Å and 1 K at 3.38 Å. Cu1 has 4 S (2 at 2.30 and 2 at 2.38 Å) and 4 Th at 3.35 Å [CuS₄ tetrahedron, angles 108 to 115°]. Cu2 has 4 S (1 at 2.31, 1 at 2.39 and 2 at 2.41 Å), 2 Cu at 2.74 Å and 2 Th at 3.30 Å [CuS₄ tetrahedron, angles 105 to 113°]. Th has 6 S (2 at 2.75, 1 at 2.77 and 3 at 2.78 Å) and 4 Cu (2 at 3.30 and 2 at 3.35 Å) [ThS₆ octahedron, angles 86 to 97°]. S1 has 2 Cu at 2.38 Å (115° apart), 2 Th at 2.78 Å and 2 K at 3.27 Å. S2 has 3 Cu (1 at 2.39 and 2 at 2.41 Å), 1 Th at 2.77 Å and 4 K (2 at 3.35 and 2 at 3.50 Å). S3 has 1 Cu at 2.31 Å, 2 Th at 2.75 Å and 3 K (2 at 3.12 and 1 at 3.57 Å). S4 has 1 Cu at 2.30 Å, 2 Th at 2.78 Å and 3 K (1 at 3.15 and 2 at 3.37 Å). The shortest K–Cu distance is 3.64 Å.", "Elemental S couldn't be calculated in AM05, so there is no formation energy.", "Magnetism: no moments survive from a start with parallel spins.", "Band gap (AM05): 1.34 eV, direct, at the zone-boundary point k = (0, 1, 0). Here k is in the reciprocal axes of the conventional cell."]}, "run_times": {"this_calculation": ["The learned potential PET-MAD, first guess at the structure, which DFT may not use (30 atoms): 20 s on 4 vCPUs (AMD EPYC).", "VASP, AM05 single point, 2 runs (30 atoms): 3.5 min (12 k-points, spin-polarised, light settings) and 8.6 min (40 k-points) on 32 vCPUs (AMD EPYC).", "The learned potential PET-OMat, finite-difference Hessian to precondition DFT's relaxation (30 atoms): 11 s on 4 vCPUs (Intel Xeon).", "VASP, AM05 relaxation (30 atoms, 12 k-points, 5 steps): 13 min on 32 vCPUs (AMD EPYC).", "VASP, AM05 single point with band energies (30 atoms, 20 k-points, bands at 59 k-points): 17 min on 32 vCPUs (Intel Xeon).", "Together these used 22 vCPU-hours."]}}